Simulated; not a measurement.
{"formula": "La2Zr2O7", "space_group": "Fd-3m", "property": "point defect", "of": {"defect": "Mg on La's site"}, "method": {"name": "DD-RSH-CAM supercell at one k-point, with the atoms held where r²SCAN left them after a search in PBEsol, and corrected for its size", "program": "VASP 6.6.1, with our DFT code for the band gap and the permittivities, and pydefect 0.10.1 for the correction", "known_error": "Four deep acceptors' levels were 0.4 to 1.2 eV deeper than measured."}, "notes": ["VASP then ran DD-RSH-CAM on four of the defect's structures and on the perfect cell, with the atoms held. Those are the states that were stable in r²SCAN or might become so, and the hybrid hasn't tested any other charge. The valence-band top is the perfect cell's highest level, moved by r²SCAN's step from its k-point to the true top, and the gap of 6.7 eV is DD-RSH-CAM's by our DFT code. DD-RSH-CAM's share of exact exchange falls from 100% at short range to 22% at long range, which is the inverse of the crystal's electronic permittivity, and is half way between at 0.3 Å. Where a band edge is made of d levels whose shell isn't full, DD-RSH-CAM's gap can be far too wide: by 1 to 3 eV in the monoxides from MnO to NiO (Liu et al., 2020, J. Phys.: Condens. Matter 32, 015502). In our tests it is 0.7 eV too wide in TiO₂, whose shell is empty, and in LiCoO₂, whose cobalt has no moment, it is 6.5 eV where HSE06 gives 4.2.", "The remaining notes are on the crystal's structure and ground state.", "The gap in r²SCAN is typically 20 to 30% too narrow, by our tests."], "caution": "Some of these results are doubtful; see the notes after them.", "values": {"host_band_gap_eV": 6.72, "stable_charges": [2, 1, 0, -1], "transition_levels": [{"charges": "+2/+1", "above_valence_band_eV": 1.45, "below_conduction_band_eV": 5.28}, {"charges": "+1/0", "above_valence_band_eV": 1.62, "below_conduction_band_eV": 5.11}, {"charges": "0/-1", "above_valence_band_eV": 1.7, "below_conduction_band_eV": 5.02}]}, "structure": {"origin_choice": 2, "cell": {"a": 10.814}, "sites": [["La", "16c", 0, 0, 0], ["Zr", "16d", 0.5, 0.5, 0.5], ["O", "8a", 0.125, 0.125, 0.125], ["O", "48f", 0.4184, 0.125, 0.125]], "relaxed_in": "r²SCAN", "starting_structure": "a measured one from the Crystallography Open Database"}, "ground_state": {"method": "r²SCAN", "program": "our DFT code", "energy_above_hull_meV_per_atom": 0, "magnetic_order": "none"}, "notes_on_the_results": {"notes": ["Charges from +3 to −1 were calculated, in a supercell of 88 atoms whose images lie 10.8 Å apart. There, at one mean-value k-point, away from Γ, VASP relaxed 16 defect structures with PBEsol, and then, with r²SCAN, the best at each charge that the defect held. A relaxation stops, often at its first step in the second functional, once it is predicted to gain under 4 meV more in the first or 8 meV in the second, and that gain is counted. One that runs out of steps may have up to 50 meV left. The size correction (after Kumagai and Oba) uses a static permittivity of 30.", "As the Fermi level rises through the gap, the defect's charge goes from +2 to +1, then 0, then −1. (+2/+1) lies 1.45 eV above the valence-band top and 5.28 eV below the conduction-band bottom. (+1/0) lies 1.62 eV above the valence-band top and 5.11 eV below the conduction-band bottom. (0/−1) lies 1.70 eV above the valence-band top and 5.02 eV below the conduction-band bottom.", "Counting from the valence-band top, the study from r²SCAN's energies, in HSE06's gap of 5.6 eV, has (+2/0) unsettled at 0.72 eV; (0/−1) at 0.82 eV. That puts (0/−1) 4.78 eV below HSE06's conduction-band bottom. That study's energy at a charge of 0 isn't plain r²SCAN's, whose self-interaction tends to spread a carrier. The trapped hole's energy is taken from its orbital, as calculated in the same structure without that carrier.", "At a charge of −1, it has 4 O at 2.07 Å, where La had 8 O at 2.34 to 2.64 Å (of which 4 O are now 2.85 to 3.56 Å away), and lies 0.7 Å off the site. At a charge of 0, with one unpaired electron and 80% of the atoms' spin on one O, it has 5 O at 2.05 to 2.64 Å, where La had 8 O at 2.34 to 2.64 Å (of which 3 O are now 3.15 to 3.51 Å away), and lies 0.7 Å off the site. At a charge of +1, it has 6 O at 2.02 to 2.49 Å, where La had 8 O at 2.34 to 2.64 Å (of which 2 O are now 3.58 to 3.72 Å away), and lies 0.7 Å off the site, and one O atom has moved 2.1 Å off its site. At a charge of +2, with one unpaired electron and 66% of the atoms' spin on one O, it has 6 O at 1.99 to 2.54 Å, where La had 8 O at 2.34 to 2.64 Å (of which 2 O are now 3.10 to 3.37 Å away), and lies 0.8 Å off the site, and one O atom has moved 1.5 Å towards the defect's site.", "At a charge of +2, DD-RSH-CAM leaves a force of 2.8 eV/Å, net of any in the perfect cell, on an atom, so that state might gain up to some tenths of an eV by relaxing. With self-interaction taken out, the study in r²SCAN traps a hole 0.82 eV from the valence-band top, at a charge of 0. Methods can differ by half an eV or more on such a carrier, even on one structure.", "Places off the site weren't searched at a charge of −1, and so small an ion may lie lower at one. This Mg has no valence electron left to give once the defect's charge is −1, so at +1 the further holes are on the host's atoms, some of which may have formed a new bond. Only the nearest neighbours are listed, so longer bonds may be left out.", "The charges +1 and 0 are stable by 0.09 eV at most, which is within this method's error, so they may not all be stable. In the study in r²SCAN, the last hole at a charge of +1 is bound hardly more deeply, if at all, than one that traps itself in the perfect crystal, which gains 0.59 eV with its self-interaction avoided. So it may belong or pass to the host, and that charge may not be stable.", "The remaining notes are on the crystal's structure and ground state.", "Learned potentials relaxed some other structures of this formula and put them higher, and DFT didn't calculate them, so one may still be lower."]}, "run_times": {"this_property": ["Our DFT code, r²SCAN DFPT permittivity and Born charges with their ground state (22 atoms, 3×3×3 k-mesh, further k-points of its own for the field's response): 9 s on 16 vCPUs (AMD EPYC).", "Our DFT code, RPA@r²SCAN dielectric matrix at one q-point with its ground state (22 atoms, 1 k-point, 1,319 empty bands, 150 eV screening cutoff): 14 s on 16 vCPUs (AMD EPYC).", "Our DFT code, DD-RSH-CAM single point (22 atoms, 16 k-points): 42 s on 16 vCPUs (Intel Xeon).", "Our DFT code, r²SCAN single point (22 atoms, 3×3×3 k-mesh): 5 s on 4 vCPUs (AMD EPYC).", "Our DFT code, HSE06 single point (22 atoms, 16 k-points): 23 s on 16 vCPUs (AMD EPYC).", "Our DFT code, r²SCAN single point with band energies (22 atoms, 4×4×4 k-mesh, bands at 4 k-points): 12 s on 4 vCPUs (AMD EPYC).", "Our DFT code, r²SCAN DFPT Γ-point phonons, permittivity and Born charges with their ground state (22 atoms, 3×3×3 k-mesh, further k-points of its own for the field's response): 35 s on 16 vCPUs (AMD EPYC).", "pydefect, finite-size charge corrections, 25 runs: 2 to 6 s each on 4 vCPUs, summing to 71 s.", "Its runs, timed or not, include those on the perfect crystal, and the semilocal search for the defect's structures."]}}